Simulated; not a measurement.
{"formula": "Cs2AmBr6", "space_group": "P-3m1", "property": "band gap", "method": {"name": "HSE06, without phonons or spin–orbit coupling", "program": "our DFT code", "known_error": "We have no test on such magnets, and in our tests on four magnetic dioxides of actinides HSE06 missed the measured gap by 0.3 eV on average."}, "notes": ["The least direct gap is taken within one spin.", "With americium this gap may depend on the code: in our one test, of its diiodide, VASP's was 0.4 eV narrower than our DFT code's.", "Spin–orbit coupling, which is left out, splits a partly filled f shell, and may change this gap markedly.", "The remaining notes are on the crystal's structure and ground state.", "Nearly all the compounds of Am from which the hull is built are copies of like elements' compounds, so a missing competing phase is likelier than usual.", "A partly filled 5f shell has several states in r²SCAN, and a calculation can end in one that is up to 0.1 eV per atom above the lowest, with another gap and another ranking of the magnetic orders. In our tests against measurement, r²SCAN bound trivalent americium too weakly, by about 0.8 eV for each Am atom, and tetravalent by 0.4. So it can make americium divalent where it really isn't.", "r²SCAN puts the filled 5f levels of americium too high and the empty ones too low, so the real gap may be much wider than r²SCAN's, as it was by 1.5 to 2 eV in our tests of three dioxides.", "r²SCAN+rVV10 can choose the wrong magnetic order, or give one to a crystal that really has none."], "caution": "The crystal's structure or ground state is in some doubt; see the notes after the results.", "values": {"band_gap_eV": 0.73, "gap_type": "indirect", "valence_top_at": "Γ", "conduction_bottom_at": "M", "least_direct_gap_eV": 0.85, "least_direct_gap_at": "A", "band_gap_with_spin_orbit_eV": null}, "structure": {"cell": {"a": 7.716, "c": 6.305}, "sites": [["Cs", "2d", "1/3", "2/3", 0.2534], ["Am", "1a", 0, 0, 0], ["Br", "6i", 0.1711, 0.8289, 0.7552]], "relaxed_in": "r²SCAN+rVV10", "starting_structure": "a guess, made by putting other elements into another crystal's structure, with its cell estimated from like compounds, by learned potentials and a fit to DFT's volumes"}, "ground_state": {"method": "r²SCAN+rVV10", "program": "our DFT code", "energy_above_hull_meV_per_atom": 11, "band_gap_eV": 0.17, "band_gap_with_spin_orbit_eV": 0.16, "magnetic_order": "ferromagnetic", "kind_of_order_is_decided_in_this_method": false}, "notes_on_the_results": {"notes": ["Both edges belong to the majority spin.", "HSE06 with spin–orbit coupling isn't set up here for magnets. The change that the coupling makes in r²SCAN+rVV10 would leave a gap of 0.72 eV, but what it does to this partly filled shell there needn't hold in HSE06.", "The remaining notes are on the crystal's structure and ground state.", "Another structure of this formula, one built by analogy with a form of Cs₂NpBr₆, in space group Fm-3m, lies 8 meV per atom below the crystal.", "The ground state's moments on americium are the spins alone, without the orbital moments that spin–orbit coupling brings. The real moments on americium, and their order, may be quite different, or they may vanish.", "A distortion to a lower symmetry strains the crystal by up to 0.7% and shifts atoms by up to 0.04 Å, which is averaged out in the structure that is given."]}, "run_times": {"this_property": ["Our DFT code, HSE06 single point with band energies, 3 runs (9 atoms, 30 k-points, spin-polarised): from 7.6 min (bands at 7 k-points) to 8.6 min (bands at 5 k-points) on 16 vCPUs (Intel Xeon), summing to 25 min.", "Our DFT code, PBEsol+U single point, 2 runs (9 atoms, 9 k-points, spin-polarised): 11 to 14 s each on 4 vCPUs (Intel Xeon).", "Our DFT code, PBEsol+U search for the lowest filling of the orbitals (9 atoms, 9 k-points, spin-polarised, light settings): 27 s on 4 vCPUs (Intel Xeon).", "Together these used 6.6 vCPU-hours."]}}